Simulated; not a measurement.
{"formula": "FrCmPo2", "space_group": "R-3m", "property": "Bader charges", "method": {"name": "r²SCAN+rVV10, with Bader's analysis of the density", "program": "our DFT code", "known_error": "In our tests on over 100 crystals, our DFT code's and VASP's mean charges of an element differed by 0.01 e in the median, and by about 0.3 e at most, in perchlorates, where our DFT code's match a calculation with all the electrons."}, "notes": ["A Bader charge is not an oxidation state: in a salt it's usually smaller, and in an alloy it also counts how the atoms share the space.", "Our own script averages the atoms' charges, and gives any maximum of the density on a bond between two like atoms of a non-metal or metalloid to those atoms.", "The values leave out spin–orbit coupling.", "The remaining notes are on the crystal's structure and ground state.", "Nearly all the compounds of Cm, Fr and Po from which the hull is built are copies of like elements' compounds, so a missing competing phase is likelier than usual.", "The ground state's two gaps alone don't show whether spin–orbit coupling has inverted the bands.", "Without spin–orbit coupling, the gap in r²SCAN+rVV10 of a compound of Pb, Bi or Po can be far wider than the real one, as it is in PbTe and Bi₂Te₃.", "With spin–orbit coupling a gap in r²SCAN+rVV10 is usually too narrow, unless the bands are inverted, so it needn't be nearer the real one than the gap without.", "r²SCAN+rVV10 can choose the wrong magnetic order, or give one to a crystal that really has none."], "values": {"mean_charges_e": {"Fr": 0.74, "Cm": 1.59, "Po": -1.16}, "mean_basin_volumes_Å3": {"Fr": 46.0, "Cm": 23.7, "Po": 52.7}}, "structure": {"cell": {"a": 4.683, "c": 27.659}, "sites": [["Fr", "3a", 0, 0, 0], ["Cm", "3b", 0, 0, 0.5], ["Po", "6c", 0, 0, 0.2309]], "relaxed_in": "r²SCAN+rVV10", "starting_structure": "a guess, made by putting other elements into another crystal's structure, with its cell estimated from like compounds, by learned potentials and a fit to DFT's volumes"}, "ground_state": {"method": "r²SCAN+rVV10", "program": "our DFT code", "energy_above_hull_meV_per_atom": 0, "magnetic_order": "antiferromagnetic"}, "run_times": {"this_property": ["Our DFT code, r²SCAN+rVV10 single point with Bader charges (8 atoms, 128 k-points, spin-polarised): 47 s on 16 vCPUs (Intel Xeon)."]}}